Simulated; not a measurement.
{"formula": "Pd3PtAg4", "space_group": "Immm", "property": "Bader charges", "method": {"name": "r²SCAN, with Bader's analysis of the density", "program": "our DFT code", "known_error": "In our tests on over 100 crystals, our DFT code's and VASP's mean charges of an element differed by 0.01 e in the median, and by about 0.3 e at most, in perchlorates, where our DFT code's match a calculation with all the electrons."}, "notes": ["Sites are numbered by element in the order of the structure's list, and are given only where an element's atoms differ by 0.05 e or more.", "A Bader charge is not an oxidation state: in a salt it's usually smaller, and in an alloy it also counts how the atoms share the space.", "Our own script averages the atoms' charges, and gives any maximum of the density on a bond between two like atoms of a non-metal or metalloid to those atoms.", "Electrons between the atoms, as in an electride, count as an atom's unless the density has a maximum there.", "The values leave out spin–orbit coupling."], "structure": {"cell": {"a": 2.873, "b": 4.724, "c": 18.998}, "sites": [["Pd", "2a", 0, 0, 0], ["Pd", "4i", 0, 0, 0.2499], ["Pt", "2c", 0.5, 0.5, 0], ["Ag", "4j", 0.5, 0, 0.1255], ["Ag", "4j", 0.5, 0, 0.3742]], "relaxed_in": "r²SCAN", "starting_structure": "a calculated one from the Alexandria database"}, "values": {"mean_charges_e": {"Pd": -0.09, "Pt": -0.32, "Ag": 0.15}, "charges_of_unlike_sites_e": {"Pd1": -0.03, "Pd2": -0.12}, "mean_basin_volumes_Å3": {"Pd": 16.2, "Pt": 18.4, "Ag": 15.5}}, "ground_state": {"method": "r²SCAN", "program": "our DFT code", "energy_above_hull_meV_per_atom": 48, "magnetic_order": "none"}, "run_times": {"this_property": ["Our DFT code, r²SCAN single point with Bader charges (8 atoms, 784 k-points): 41 s on 4 vCPUs (AMD EPYC)."]}}